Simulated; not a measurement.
{"formula": "Sr3Ta6Si4O26", "space_group": "P-62m", "property": "point defect", "of": {"defect": "N on O's site", "site": ["O", "3g", 0.713, 0, 0.5]}, "method": {"name": "HSE06 supercell at one k-point, with the atoms held where r²SCAN left them after a search in PBEsol, and corrected for its size", "program": "VASP 6.6.1, with our DFT code for the band gap and the permittivities, and pydefect 0.10.1 for the correction"}, "notes": ["In such a compound of Ta, HSE06's gap may be too wide as well as too narrow, and the levels' depths err with it.", "The remaining notes are on the crystal's structure and ground state.", "In a wide-gap oxide of Ti, V, Nb, Ta, Mo or W, the gap in r²SCAN is typically 0 to 15% below the measured edge of absorption, by our tests."], "caution": "Some of these results are doubtful; see the notes after them.", "values": {"host_band_gap_eV": 4.71, "stable_charges": [3, 2, 1, -1], "further_charges_may_be_stable": true, "transition_levels": [{"charges": "+3/+2", "above_valence_band_eV": 1.54, "below_conduction_band_eV": 3.17}, {"charges": "+2/+1", "above_valence_band_eV": 1.9, "below_conduction_band_eV": 2.8}, {"charges": "+1/-1", "above_valence_band_eV": 2.06, "below_conduction_band_eV": 2.65}]}, "structure": {"cell": {"a": 8.932, "c": 7.633}, "sites": [["Sr", "3f", 0.3993, 0, 0], ["Ta", "6i", 0.7616, 0, 0.255], ["Si", "4h", "1/3", "2/3", 0.2891], ["O", "2d", "1/3", "2/3", 0.5], ["O", "3f", 0.7848, 0, 0], ["O", "3g", 0.713, 0, 0.5], ["O", "6i", 0.187, 0, 0.2713], ["O", "12l", 0.1774, 0.6868, 0.2061]], "relaxed_in": "r²SCAN", "starting_structure": "a measured one from the Crystallography Open Database"}, "ground_state": {"method": "r²SCAN", "program": "our DFT code", "energy_above_hull_meV_per_atom": 5, "magnetic_order": "none"}, "notes_on_the_results": {"notes": ["Charges from +3 to −1 were calculated, in a supercell of 117 atoms whose images lie 11.7 Å apart. There, at one mean-value k-point, away from Γ, VASP relaxed 20 defect structures with PBEsol, and then, with r²SCAN, the best at each charge that the defect held. A relaxation stops, often at its first step in the second functional, once it is predicted to gain under 4 meV more in the first or 8 meV in the second, and that gain is counted. One that runs out of steps may have up to 50 meV left. The size correction (after Kumagai and Oba) uses a static permittivity of 30 to 71 by axis. Of three sites it is on the one that is lowest at a charge of −1, by 0.04 and 0.08 eV in PBEsol. Its other charges were started only there, and on another site its levels may differ. Of the five sites that O has, only three were calculated.", "VASP then ran HSE06 on five of the defect's structures and on the perfect cell, with the atoms held. Those are the states that were stable in r²SCAN or might become so, and the hybrid hasn't tested any other charge. The valence-band top is the perfect cell's highest level, moved by r²SCAN's step from its k-point to the true top, and the gap of 4.7 eV is HSE06's by our DFT code. These values leave out spin–orbit coupling, which narrows the ground state's gap by 0.04 eV.", "As the Fermi level rises through the gap, the defect's charge goes from +3 to +2, then +1, then −1. (+3/+2) lies 1.54 eV above the valence-band top and 3.17 eV below the conduction-band bottom. (+2/+1) lies 1.90 eV above the valence-band top and 2.80 eV below the conduction-band bottom. (+1/−1) lies 2.06 eV above the valence-band top and 2.65 eV below the conduction-band bottom. It takes more than one electron at once (negative U), and there the charge 0 lies 0.13 eV higher.", "Counting from the valence-band top, the study from r²SCAN's energies, in the same gap, has (+3/+2) at 1.42 eV; (+2/+1) at 1.73 eV; (+1/−1) at 2.05 eV.", "At a charge of −1, it has 2 Ta at 1.87 Å, where O had 2 Ta at 1.92 Å. At a charge of +1, with two unpaired electrons and 81% of the atoms' spin on one N, it has 2 Ta at 2.15 Å, where O had 2 Ta at 1.92 Å. At a charge of +2, with one unpaired electron and 70% of the atoms' spin on one N, it has 1 O at 1.38 Å and 1 Ta at 2.10 Å, where O had 2 Ta at 1.92 Å (of which 1 Ta is now 2.31 Å away), and lies 0.6 Å off the site, and one O atom has moved 1.1 Å towards the defect's site. At a charge of +3, it has 2 O at 1.45 to 1.53 Å and 1 Ta at 2.08 Å, where O had 2 Ta at 1.92 Å (of which 1 Ta is now 2.75 Å away), and lies 1.4 Å off the site, and one O atom has moved 0.9 Å towards the defect's site.", "At a charge of +3, HSE06 leaves a force of 0.7 eV/Å, net of any in the perfect cell, on an atom, so that state might gain up to some tenths of an eV by relaxing.", "No charge more positive than +3 was calculated, though it may reach one, so a level may be missing. Each charge's spin was chosen at a k-point that splits degenerate levels, and in PBEsol unless another came close there, so a higher one may be the true one. Only the nearest neighbours are listed, so longer bonds may be left out."], "on_the_method": {"known_error": "Only two deep acceptors' levels were checked, which were 0.06 and 0.13 eV deeper than measured."}}, "run_times": {"this_property": ["Our DFT code, HSE06 single point (39 atoms, 3×3×3 k-mesh): 2.5 min on 16 vCPUs (AMD EPYC).", "Our DFT code, r²SCAN single point with band energies (39 atoms, 4×4×4 k-mesh, bands at 4 k-points): 16 s on 16 vCPUs (AMD EPYC).", "Our DFT code, r²SCAN DFPT Γ-point phonons, permittivity and Born charges with their ground state (39 atoms, 3×3×3 k-mesh, further k-points of its own for the field's response): 2.7 min on 16 vCPUs (AMD EPYC).", "pydefect, finite-size charge corrections, 26 runs: 2 to 4 s each on 4 vCPUs, summing to 78 s.", "Its runs, timed or not, include those on the perfect crystal, and the semilocal search for the defect's structures."]}}